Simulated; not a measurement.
{"series": "CH2CHNH2* → CHCHNH2* + H*, on the clean faces of conductors", "what_changes": "the face", "about": "These values are gathered from the members' own records, and the series may have further members that aren't given here. A pair of members is compared in the methods that have both. The methods disagree on it if two put it in opposite orders, each by more than any stated margin, and it's otherwise too close to tell if one is within that margin. Signs are counted likewise. A percentage is null where the mean size is within the margin. Agreement between methods doesn't show that they're right.", "quantities": [{"quantity": "the reaction's energy, in eV", "methods_and_checks": ["Plane-wave PAW DFT. rev-vdW-DF2 made the structures and vibrations, from starts that learned potentials proposed, and r²SCAN+rVV10, optB88-vdW and RPBE are single points on those structures. optB88-vdW is close kin to rev-vdW-DF2, so their agreement shows little, and RPBE has no dispersion, so it binds large fragments too weakly. A star marks what is adsorbed. Each fragment is alone in its cell on a clean face, where a film that grows is crowded and rough. Energies are electronic, with no zero-point energy unless they say so. Against 9 binding energies of H, O and small molecules on Ru, Rh and Ir, derived from measurements, the mean absolute error was 0.33 eV (29% of the mean size) in rev-vdW-DF2, 0.49 (43%) in r²SCAN+rVV10, 0.33 (29%) in optB88-vdW and 0.29 (25%) in RPBE. In rev-vdW-DF2, all of them were too strong. RPBE's error is mostly that of NH₃ and two alkanes, which it binds too weakly or not at all. In rev-vdW-DF2, 7 differences between them of over 0.2 eV (0.61 on average) were 25% off, and 100% had the right sign. So rev-vdW-DF2 missed our pass mark (0.2 eV and 25%, with differences under 50% off and 85% right in sign). Trends between faces are barely tested. No measured case had a halogen, a precursor or a large ligand, or was on Mo or a compound."], "members": [{"member": "CoSi₂(110)", "rev-vdW-DF2": 0.07, "r²SCAN+rVV10": -0.12, "optB88-vdW": 0.19, "RPBE": 0.19}, {"member": "NiAl(100)", "rev-vdW-DF2": -0.22, "r²SCAN+rVV10": -0.22, "optB88-vdW": -0.27, "RPBE": -0.13}, {"member": "NiAl(110)", "rev-vdW-DF2": 0.05, "r²SCAN+rVV10": -0.08, "optB88-vdW": 0.07, "RPBE": 0.25}, {"member": "NiSi(010)", "rev-vdW-DF2": 0.6, "r²SCAN+rVV10": 0.52, "optB88-vdW": 0.6, "RPBE": 0.63}, {"member": "NiSi₂(111)", "rev-vdW-DF2": 0.12, "r²SCAN+rVV10": 0.02, "optB88-vdW": 0.06, "RPBE": -0.06}, {"member": "Ni₂Al₃(10-11)", "rev-vdW-DF2": 0.17, "r²SCAN+rVV10": 0.09, "optB88-vdW": 0.13, "RPBE": 0.31}], "agreement": {"margin": 0.05, "all methods but RPBE": {"on_each_member's_sign": {"agree": 3, "disagree": 2, "too_close_to_tell": 1}, "on_each_pair's_order": {"agree": 10, "disagree": 2, "too_close_to_tell": 3}}, "all methods": {"on_each_member's_sign": {"agree": 3, "disagree": 3}, "on_each_pair's_order": {"agree": 10, "disagree": 4, "too_close_to_tell": 1}}, "r²SCAN+rVV10 against rev-vdW-DF2": {"on_each_member's_sign": {"agree": 3, "disagree": 1, "too_close_to_tell": 2}, "on_each_pair's_order": {"agree": 12, "disagree": 0, "too_close_to_tell": 3}, "mean_difference": -0.0967, "mean_absolute_difference_as_percent_of_the_mean_size": 47.2, "mean_absolute_difference_in_changes_between_members_as_percent_of_their_mean_size": 24.8}, "optB88-vdW against rev-vdW-DF2": {"on_each_member's_sign": {"agree": 5, "disagree": 0, "too_close_to_tell": 1}, "on_each_pair's_order": {"agree": 10, "disagree": 1, "too_close_to_tell": 4}, "mean_difference": -0.00167, "mean_absolute_difference_as_percent_of_the_mean_size": 23.6, "mean_absolute_difference_in_changes_between_members_as_percent_of_their_mean_size": 25.5}, "RPBE against rev-vdW-DF2": {"on_each_member's_sign": {"agree": 4, "disagree": 1, "too_close_to_tell": 1}, "on_each_pair's_order": {"agree": 11, "disagree": 1, "too_close_to_tell": 3}, "mean_difference": 0.0667, "mean_absolute_difference_as_percent_of_the_mean_size": 61.8, "mean_absolute_difference_in_changes_between_members_as_percent_of_their_mean_size": 50.1}}}, {"quantity": "the barrier, as the rise from the reactants to the highest of them, the top and the products, in eV", "methods_and_checks": ["Plane-wave PAW DFT. rev-vdW-DF2 made the structures and vibrations, from starts that learned potentials proposed, and r²SCAN+rVV10, optB88-vdW and RPBE are single points on those structures. optB88-vdW is close kin to rev-vdW-DF2, so their agreement shows little, and RPBE has no dispersion, so it binds large fragments too weakly. A star marks what is adsorbed. Each fragment is alone in its cell on a clean face, where a film that grows is crowded and rough. Energies are electronic, with no zero-point energy unless they say so. Against 15 barriers of small molecules on Ru, Rh, Ir and NiAl, derived from measurements (three are those of functionals that match molecular beams, one of them RPBE), the mean absolute error was 0.41 eV (46% of the mean size) in rev-vdW-DF2, 0.50 (55%) in r²SCAN+rVV10, 0.35 (39%) in optB88-vdW and 0.16 (18%) in RPBE. On average rev-vdW-DF2 put the 7 from the gas 0.56 eV (77%) too low, the 5 splittings on the surface 0.29 eV (31%) too low and the 3 recombinations 0.28 eV (22%) too high. In rev-vdW-DF2, 29 differences between them of over 0.2 eV (0.87 on average) were 58% off, and 86% had the right sign. So rev-vdW-DF2 missed our pass mark (0.2 eV and 25%, with differences under 50% off and 85% right in sign). RPBE met it. Trends between faces are barely tested. No measured case had a halogen, a precursor or a large ligand, or was on Mo or a silicide."], "members": [{"member": "CoSi₂(110)", "rev-vdW-DF2": 0.91, "r²SCAN+rVV10": 0.89, "optB88-vdW": 1.04, "RPBE": 1.12}, {"member": "NiAl(100)", "rev-vdW-DF2": 1.3, "r²SCAN+rVV10": 1.36, "optB88-vdW": 1.3, "RPBE": 1.42}, {"member": "NiAl(110)", "rev-vdW-DF2": 0.7, "r²SCAN+rVV10": 0.6, "optB88-vdW": 0.79, "RPBE": 0.9}, {"member": "NiSi(010)", "rev-vdW-DF2": 1.55, "r²SCAN+rVV10": 1.73, "optB88-vdW": 1.6, "RPBE": 1.58}, {"member": "NiSi₂(111)", "rev-vdW-DF2": 1.25, "r²SCAN+rVV10": 1.3, "optB88-vdW": 1.31, "RPBE": 1.17}, {"member": "Ni₂Al₃(10-11)", "rev-vdW-DF2": 1.56, "r²SCAN+rVV10": 1.69, "optB88-vdW": 1.58, "RPBE": 1.53}], "agreement": {"margin": 0.05, "all methods but RPBE": {"on_each_member's_sign": {"agree": 6, "disagree": 0}, "on_each_pair's_order": {"agree": 13, "disagree": 0, "too_close_to_tell": 2}}, "all methods": {"on_each_member's_sign": {"agree": 6, "disagree": 0}, "on_each_pair's_order": {"agree": 12, "disagree": 0, "too_close_to_tell": 3}}, "r²SCAN+rVV10 against rev-vdW-DF2": {"on_each_member's_sign": {"agree": 6, "disagree": 0}, "on_each_pair's_order": {"agree": 13, "disagree": 0, "too_close_to_tell": 2}, "mean_difference": 0.05, "mean_absolute_difference_as_percent_of_the_mean_size": 7.4, "mean_absolute_difference_in_changes_between_members_as_percent_of_their_mean_size": 29.7}, "optB88-vdW against rev-vdW-DF2": {"on_each_member's_sign": {"agree": 6, "disagree": 0}, "on_each_pair's_order": {"agree": 13, "disagree": 0, "too_close_to_tell": 2}, "mean_difference": 0.0583, "mean_absolute_difference_as_percent_of_the_mean_size": 4.8, "mean_absolute_difference_in_changes_between_members_as_percent_of_their_mean_size": 13.9}, "RPBE against rev-vdW-DF2": {"on_each_member's_sign": {"agree": 6, "disagree": 0}, "on_each_pair's_order": {"agree": 12, "disagree": 0, "too_close_to_tell": 3}, "mean_difference": 0.075, "mean_absolute_difference_as_percent_of_the_mean_size": 9.2, "mean_absolute_difference_in_changes_between_members_as_percent_of_their_mean_size": 35.6}}}]}